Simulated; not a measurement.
{"material": "amorphous Ta₁O₁.₅₂N₀.₆₅ on monolayer WS₂", "family": "amorphous insulators on monolayer channels", "design": {"channel": "WS2", "host": "Ta", "guest": null, "share": 0.1, "nitrogen": 0.3}, "what": "one periodic stack of amorphous Ta₁O₁.₅₂N₀.₆₅ and monolayer WS₂, with two interfaces", "formula": "Ta35W12H8N23O57S24", "method": "A stack is periodic, with one perfect trigonal prismatic sheet of 12 formula units between the two faces of a film of the insulator. The film was melted and quenched alone by the learned potential PET-MAD, with every mass set to 25 u, and four hydrogens on each face, which extra anions balance (two H₂O in an oxide). Restraints kept it within 21 Å, the anions apart, and each hydrogen on an anion near its face. That potential, with D3's dispersion, laid the sheet on the film and set the stack's height. Then r²SCAN+rVV10 relaxed its atoms for up to about eight steps at Γ, and r²SCAN at one other k-point lined up the sheet and the film's middle by the potentials at their atoms. The insulator's edges are medians over 6 cells of the glass alone, which PET-MAD quenched and r²SCAN relaxed. They are from PBE0 with 1/ε∞ of exact exchange, in one snapshot of PET-MAD's zero-point and 300 K vibrations. The sheet is cut from the 2H crystal, as r²SCAN+rVV10 relaxes that. Its edges are the free sheet's in HSE06, each moved as spin–orbit coupling moves r²SCAN's. The code is our DFT code, but for the crystal, the spin–orbit shifts and the glass's ε∞, which are VASP's.", "check_against_measurements": {"summary": "This method failed its check, against 20 barriers for holes by photoemission on MoS₂ and WS₂ of one or more layers. A change of insulator was 1.31 eV off (root mean square), where 0.5 was allowed and predicting no change gives 1.28. The values were 1.0 eV off, and the worst, one each of TiO₂ and ZnO, 2.5 eV. Three changes of channel on silica were 0.95 eV off, against 0.57. Six conduction edges by internal photoemission were from 0.4 eV too low to 1.4 eV too high. These figures are from before hydrogen was tethered to the anions in the melt. The channel's gap, which the barrier for electrons subtracts, is unchecked, as are the density, the permittivity and the bonds.", "properties": {}}, "caveats": ["The barriers rest on the dipoles of the film's faces, which the potential and the assumed amount of hydrogen set, and the standard errors leave that out. The potential feels no long-range field, and nothing keeps a film unpolarised. So a stack's barriers are for the film's middle, between faces whose own can differ by 2 eV. An insulator that is grown on a sheet may meet it quite differently, and its screening of the sheet's gap isn't included.", "A stack has a gap if r²SCAN gives it over 0.3 eV at its one k-point. The others are averaged in, and the mean is unsound if they are the majority.", "By our own rule, a cell is partly crystallised if its cations' strongest Bragg peak is over half a perfect crystal's. Glassy ones have 0.15 to 0.4 of it, and some lie between.", "The hybrid's gaps of these glasses can miss those of real films by about 2 eV either way. Silica's is 9.9 eV against a measured 8.9 (Afanas'ev and Stesmans, 2000).", "The quick quench leaves defects in some films, such as molecules of water, or silicon with under four anions."], "this_stack": {"electron_barrier_ev": 0.138, "hole_barrier_ev": 1.579, "r2scan_gap_at_one_k_point_ev": 1.675}, "mean_of_all_stacks": {"electron_barrier_ev": 0.352, "hole_barrier_ev": 1.37, "percent_with_a_gap": 93.75}, "partly_crystallised": false, "strongest_bragg_peak_of_the_cations": 0.185, "closest_pair_across_without_hydrogen": {"atoms": "S–O", "angstrom": 3.01}, "hydrogens_on_no_anion": 0, "oxygens_with_two_or_more_hydrogens": 0, "quench_ps": 14.1, "structure_from_learned_potential": {"lattice_angstrom": [[10.97, 0.0, 0.0], [-5.485, 9.5, 0.0], [0.0, 0.0, 27.375]], "sites_fractional": [["W", 0.1804, 0.6604, 0.0628], ["S", 0.8457, 0.3261, 0.006], ["S", 0.848, 0.3278, 0.1199], ["W", 0.3472, 0.9939, 0.0645], ["S", 0.0133, 0.6608, 0.0061], ["S", 0.0133, 0.6585, 0.1198], ["W", 0.1793, 0.16, 0.0631], ["S", 0.8471, 0.8267, 0.0064], ["S", 0.8458, 0.8276, 0.1201], ["W", 0.3464, 0.4939, 0.0628], ["S", 0.0136, 0.16, 0.0057], ["S", 0.0131, 0.1605, 0.1196], ["W", 0.5136, 0.8276, 0.0636], ["S", 0.1798, 0.4937, 0.0057], ["S", 0.18, 0.494, 0.1194], ["W", 0.5134, 0.3278, 0.0638], ["S", 0.1802, 0.9918, 0.0075], ["S", 0.1788, 0.9939, 0.1205], ["W", 0.6795, 0.6598, 0.0633], ["S", 0.3465, 0.3263, 0.0061], ["S", 0.3448, 0.3273, 0.1201], ["W", 0.8464, 0.994, 0.0629], ["S", 0.5135, 0.6611, 0.0062], ["S", 0.5123, 0.6595, 0.1203], ["W", 0.6798, 0.1605, 0.0638], ["S", 0.3472, 0.8287, 0.0066], ["S", 0.346, 0.8262, 0.1207], ["W", 0.8456, 0.4931, 0.0629], ["S", 0.5122, 0.1599, 0.007], ["S", 0.5143, 0.1625, 0.1212], ["W", 0.0126, 0.8258, 0.0636], ["S", 0.6791, 0.4934, 0.0061], ["S", 0.6808, 0.4946, 0.1204], ["W", 0.0132, 0.3267, 0.0628], ["S", 0.6793, 0.9942, 0.0064], ["S", 0.681, 0.9943, 0.1205], ["Ta", 0.4782, 0.7531, 0.4621], ["N", 0.7057, 0.8027, 0.4828], ["O", 0.8243, 0.4832, 0.3441], ["Ta", 0.4968, 0.4406, 0.4254], ["Ta", 0.7566, 0.6648, 0.4989], ["O", 0.1628, 0.7331, 0.7507], ["Ta", 0.5317, 0.2131, 0.2394], ["O", 0.4166, 0.9626, 0.3287], ["O", 0.9354, 0.1462, 0.5314], ["Ta", 0.1194, 0.0632, 0.7257], ["N", 0.3877, 0.7207, 0.8087], ["Ta", 0.883, 0.9936, 0.4886], ["O", 0.6872, 0.6986, 0.6538], ["O", 0.0977, 0.1325, 0.3644], ["N", 0.5854, 0.8317, 0.3992], ["O", 0.5586, 0.9475, 0.5075], ["Ta", 0.653, 0.544, 0.7127], ["O", 0.6576, 0.6027, 0.3925], ["Ta", 0.5604, 0.3639, 0.5924], ["O", 0.0611, 0.6869, 0.3864], ["N", 0.2401, 0.7646, 0.2493], ["O", 0.3008, 0.7374, 0.4493], ["O", 0.0188, 0.8852, 0.8429], ["O", 0.078, 0.1663, 0.6804], ["Ta", 0.3448, 0.8473, 0.772], ["O", 0.0534, 0.0183, 0.4651], ["N", 0.1874, 0.9486, 0.6845], ["Ta", 0.851, 0.8223, 0.7991], ["N", 0.1601, 0.4393, 0.7388], ["Ta", 0.8593, 0.0548, 0.6803], ["N", 0.7489, 0.3142, 0.2432], ["O", 0.4579, 0.0111, 0.7303], ["Ta", 0.9794, 0.3124, 0.4864], ["N", 0.5357, 0.7832, 0.2945], ["N", 0.3396, 0.2068, 0.7201], ["O", 0.6605, 0.9303, 0.6772], ["Ta", 0.4604, 0.4088, 0.2817], ["O", 0.1869, 0.4345, 0.6263], ["O", 0.0277, 0.5157, 0.4853], ["O", 0.2045, 0.1035, 0.9078], ["N", 0.7965, 0.9704, 0.3386], ["N", 0.8631, 0.7784, 0.3367], ["O", 0.4147, 0.2056, 0.8396], ["O", 0.4085, 0.1184, 0.4989], ["O", 0.8526, 0.6009, 0.7188], ["Ta", 0.0778, 0.2763, 0.2567], ["Ta", 0.0365, 0.728, 0.7007], ["O", 0.7745, 0.6572, 0.8377], ["N", 0.8616, 0.1081, 0.4404], ["O", 0.3281, 0.0567, 0.2262], ["O", 0.713, 0.7186, 0.7512], ["Ta", 0.842, 0.7693, 0.6059], ["Ta", 0.7172, 0.0365, 0.3902], ["O", 0.6268, 0.285, 0.5507], ["O", 0.1675, 0.8672, 0.4824], ["O", 0.8833, 0.9534, 0.6282], ["Ta", 0.5031, 0.1374, 0.3656], ["Ta", 0.1014, 0.6898, 0.4528], ["O", 0.2994, 0.9312, 0.8237], ["O", 0.0012, 0.8568, 0.7476], ["Ta", 0.2035, 0.0316, 0.8453], ["N", 0.4958, 0.2505, 0.3052], ["Ta", 0.4429, 0.8742, 0.2739], ["N", 0.996, 0.3331, 0.3086], ["O", 0.7194, 0.5874, 0.5704], ["N", 0.0081, 0.0731, 0.2586], ["N", 0.6937, 0.1681, 0.3438], ["N", 0.2956, 0.2714, 0.4463], ["O", 0.131, 0.9315, 0.3084], ["O", 0.5905, 0.4851, 0.4866], ["O", 0.3689, 0.4098, 0.36], ["O", 0.901, 0.0107, 0.7418], ["N", 0.5099, 0.3666, 0.2201], ["Ta", 0.1688, 0.8971, 0.2468], ["O", 0.4458, 0.1817, 0.6238], ["Ta", 0.0704, 0.4094, 0.6784], ["O", 0.2787, 0.3809, 0.2653], ["O", 0.3726, 0.449, 0.8078], ["O", 0.7914, 0.2675, 0.4923], ["Ta", 0.2009, 0.3037, 0.3956], ["Ta", 0.9796, 0.9868, 0.3196], ["O", 0.9032, 0.8366, 0.5418], ["Ta", 0.3445, 0.5607, 0.7592], ["Ta", 0.392, 0.295, 0.7875], ["N", 0.8911, 0.6683, 0.454], ["N", 0.4696, 0.5505, 0.7098], ["Ta", 0.5905, 0.1254, 0.4938], ["Ta", 0.5252, 0.7261, 0.6721], ["O", 0.6, 0.5856, 0.2993], ["Ta", 0.2496, 0.0614, 0.4592], ["N", 0.5746, 0.088, 0.4261], ["O", 0.1546, 0.3967, 0.5289], ["O", 0.0861, 0.3646, 0.4261], ["O", 0.9975, 0.803, 0.2133], ["Ta", 0.3124, 0.499, 0.5678], ["O", 0.4119, 0.4002, 0.5734], ["Ta", 0.6569, 0.7626, 0.3415], ["O", 0.64, 0.4328, 0.6557], ["O", 0.8845, 0.2399, 0.6748], ["O", 0.4154, 0.6469, 0.526], ["Ta", 0.8602, 0.6438, 0.3797], ["O", 0.0533, 0.5695, 0.6736], ["O", 0.4221, 0.6663, 0.6172], ["O", 0.4262, 0.5729, 0.4381], ["N", 0.5565, 0.0256, 0.2297], ["O", 0.5478, 0.3128, 0.4014], ["N", 0.1792, 0.1371, 0.7934], ["O", 0.9786, 0.7448, 0.6337], ["O", 0.3079, 0.0473, 0.3987], ["Ta", 0.8257, 0.3317, 0.3088], ["O", 0.3967, 0.7423, 0.7176], ["Ta", 0.3788, 0.0864, 0.6844], ["O", 0.5867, 0.4116, 0.7636], ["O", 0.7811, 0.928, 0.8305], ["O", 0.0292, 0.3281, 0.2022], ["H", 0.1765, 0.6587, 0.2524], ["H", 0.9357, 0.8213, 0.1933], ["H", 0.6576, 0.0503, 0.2236], ["H", 0.811, 0.3319, 0.2132], ["H", 0.3907, 0.7105, 0.8455], ["H", 0.6935, 0.5708, 0.8272], ["H", 0.8034, 0.0186, 0.818], ["H", 0.2816, 0.1839, 0.9235]]}, "structure_after_r2scan": {"lattice_angstrom": [[10.97, 0.0, 0.0], [-5.485, 9.5, 0.0], [0.0, 0.0, 27.375]], "sites_fractional": [["W", 0.1836, 0.6532, 0.0619], ["S", 0.8497, 0.3193, 0.0045], ["S", 0.8503, 0.3203, 0.119], ["W", 0.3505, 0.9865, 0.0629], ["S", 0.0168, 0.6532, 0.0045], ["S", 0.0164, 0.6514, 0.1192], ["W", 0.1828, 0.1526, 0.062], ["S", 0.8503, 0.8197, 0.0046], ["S", 0.8487, 0.8201, 0.1187], ["W", 0.3497, 0.4868, 0.0618], ["S", 0.0171, 0.1535, 0.0044], ["S", 0.0166, 0.1531, 0.1192], ["W", 0.5169, 0.82, 0.0621], ["S", 0.1832, 0.4866, 0.0044], ["S", 0.1837, 0.4867, 0.1191], ["W", 0.5169, 0.3204, 0.0623], ["S", 0.1836, 0.9845, 0.0057], ["S", 0.1825, 0.9861, 0.1196], ["W", 0.6826, 0.6526, 0.0618], ["S", 0.3501, 0.3193, 0.0047], ["S", 0.3492, 0.32, 0.1193], ["W", 0.8503, 0.9873, 0.0616], ["S", 0.5165, 0.6536, 0.0045], ["S", 0.5162, 0.6526, 0.1194], ["W", 0.6834, 0.1534, 0.0621], ["S", 0.3506, 0.821, 0.005], ["S", 0.3502, 0.819, 0.1198], ["W", 0.8496, 0.4862, 0.0616], ["S", 0.516, 0.1529, 0.0052], ["S", 0.5179, 0.1551, 0.12], ["W", 0.0163, 0.8187, 0.0622], ["S", 0.6827, 0.4862, 0.0044], ["S", 0.6841, 0.4873, 0.1193], ["W", 0.0169, 0.3199, 0.062], ["S", 0.683, 0.9868, 0.0046], ["S", 0.6843, 0.9869, 0.1193], ["Ta", 0.4794, 0.7574, 0.4614], ["N", 0.6995, 0.8052, 0.484], ["O", 0.8268, 0.4798, 0.3464], ["Ta", 0.4895, 0.4392, 0.4255], ["Ta", 0.7504, 0.6664, 0.4991], ["O", 0.1571, 0.7354, 0.7511], ["Ta", 0.5376, 0.2118, 0.2437], ["O", 0.4198, 0.9661, 0.3284], ["O", 0.925, 0.1525, 0.532], ["Ta", 0.1214, 0.0683, 0.725], ["N", 0.3828, 0.7259, 0.8088], ["Ta", 0.8792, 0.9985, 0.4906], ["O", 0.6806, 0.6987, 0.6522], ["O", 0.0958, 0.1268, 0.3672], ["N", 0.5817, 0.8305, 0.3979], ["O", 0.5596, 0.9543, 0.5107], ["Ta", 0.6491, 0.5469, 0.7109], ["O", 0.6543, 0.6035, 0.3925], ["Ta", 0.5602, 0.3679, 0.5906], ["O", 0.0585, 0.6883, 0.3882], ["N", 0.2439, 0.7686, 0.2496], ["O", 0.2992, 0.7404, 0.4511], ["O", 0.0178, 0.8971, 0.8405], ["O", 0.0779, 0.1745, 0.6822], ["Ta", 0.3404, 0.8519, 0.7716], ["O", 0.0551, 0.0294, 0.4708], ["N", 0.1877, 0.9505, 0.6833], ["Ta", 0.8479, 0.8269, 0.7966], ["N", 0.1601, 0.4438, 0.7396], ["Ta", 0.8566, 0.0575, 0.6823], ["N", 0.7567, 0.3133, 0.2484], ["O", 0.457, 0.015, 0.7302], ["Ta", 0.9783, 0.321, 0.4866], ["N", 0.53, 0.7751, 0.2946], ["N", 0.3413, 0.2106, 0.7188], ["O", 0.6596, 0.9326, 0.678], ["Ta", 0.4625, 0.4107, 0.282], ["O", 0.1843, 0.4378, 0.6267], ["O", 0.0277, 0.522, 0.4881], ["O", 0.2001, 0.113, 0.9067], ["N", 0.7953, 0.967, 0.3387], ["N", 0.8637, 0.7767, 0.3378], ["O", 0.4146, 0.2102, 0.8384], ["O", 0.4095, 0.1298, 0.4983], ["O", 0.8495, 0.6085, 0.7161], ["Ta", 0.0804, 0.2752, 0.2584], ["Ta", 0.0362, 0.7317, 0.6992], ["O", 0.7854, 0.6569, 0.831], ["N", 0.86, 0.1071, 0.4401], ["O", 0.3321, 0.0583, 0.2295], ["O", 0.7091, 0.7241, 0.7489], ["Ta", 0.8411, 0.7709, 0.6062], ["Ta", 0.7182, 0.0357, 0.3895], ["O", 0.6314, 0.2884, 0.5514], ["O", 0.1683, 0.8751, 0.4822], ["O", 0.8876, 0.9532, 0.6329], ["Ta", 0.4992, 0.137, 0.3671], ["Ta", 0.1017, 0.696, 0.4541], ["O", 0.2949, 0.9349, 0.8233], ["O", 0.9996, 0.8623, 0.7451], ["Ta", 0.2029, 0.0391, 0.8454], ["N", 0.494, 0.2529, 0.3078], ["Ta", 0.4454, 0.8745, 0.2741], ["N", 0.008, 0.3252, 0.3158], ["O", 0.718, 0.5884, 0.5705], ["N", 0.0139, 0.0726, 0.2598], ["N", 0.6963, 0.172, 0.3465], ["N", 0.2893, 0.2774, 0.4432], ["O", 0.1301, 0.9283, 0.31], ["O", 0.586, 0.4859, 0.4865], ["O", 0.3678, 0.4139, 0.3586], ["O", 0.9, 0.0149, 0.7439], ["N", 0.5174, 0.3628, 0.2222], ["Ta", 0.1697, 0.8985, 0.2476], ["O", 0.4446, 0.1854, 0.6224], ["Ta", 0.0685, 0.4103, 0.6789], ["O", 0.2815, 0.3808, 0.2628], ["O", 0.3722, 0.4527, 0.8076], ["O", 0.7893, 0.2752, 0.488], ["Ta", 0.1929, 0.308, 0.3917], ["Ta", 0.9823, 0.985, 0.3204], ["O", 0.8961, 0.8404, 0.543], ["Ta", 0.3436, 0.5655, 0.7602], ["Ta", 0.3918, 0.2996, 0.7867], ["N", 0.8888, 0.673, 0.4554], ["N", 0.4651, 0.5524, 0.7094], ["Ta", 0.5893, 0.1279, 0.4929], ["Ta", 0.5218, 0.7295, 0.672], ["O", 0.6056, 0.5858, 0.2986], ["Ta", 0.2485, 0.0693, 0.4597], ["N", 0.5679, 0.079, 0.4262], ["O", 0.1534, 0.3985, 0.5293], ["O", 0.0816, 0.3678, 0.4265], ["O", 0.9995, 0.8063, 0.2135], ["Ta", 0.311, 0.5027, 0.5678], ["O", 0.4101, 0.4033, 0.5732], ["Ta", 0.654, 0.7601, 0.3414], ["O", 0.6354, 0.4346, 0.6548], ["O", 0.8817, 0.2424, 0.6765], ["O", 0.4155, 0.6491, 0.526], ["Ta", 0.8565, 0.6413, 0.3807], ["O", 0.0524, 0.572, 0.6744], ["O", 0.4166, 0.6722, 0.6175], ["O", 0.4244, 0.5775, 0.4377], ["N", 0.5606, 0.0261, 0.23], ["O", 0.5449, 0.3128, 0.4032], ["N", 0.1804, 0.1434, 0.7922], ["O", 0.9808, 0.7463, 0.6315], ["O", 0.3063, 0.0505, 0.399], ["Ta", 0.838, 0.3322, 0.3127], ["O", 0.3952, 0.7456, 0.7183], ["Ta", 0.3794, 0.0897, 0.6831], ["O", 0.5867, 0.4152, 0.7622], ["O", 0.7656, 0.9153, 0.8317], ["O", 0.0168, 0.3232, 0.207], ["H", 0.1815, 0.6623, 0.2466], ["H", 0.9348, 0.8263, 0.1962], ["H", 0.6603, 0.0475, 0.2224], ["H", 0.818, 0.318, 0.2195], ["H", 0.3714, 0.7114, 0.8455], ["H", 0.7123, 0.5657, 0.8201], ["H", 0.7876, 0.0116, 0.8292], ["H", 0.2702, 0.1899, 0.926]]}, "definitions": "The barrier for holes is the channel's valence edge less the insulator's, and that for electrons is the insulator's conduction edge less the channel's. By our own rule, the glass's valence edge passes over one filled level for every 20 anions, which in oxides usually puts it 0.2 to 0.7 eV under the highest, and with nitrogen can put it further. Its conduction edge passes over up to as many empty levels that are spread over fewer than ten atoms.", "run_times": ["r²SCAN and HSE06 on the channel in our DFT code, 2 runs (3 to 12 atoms): 22 to 28 s each on 16 vCPUs (AMD EPYC, Intel Xeon).", "melt, quench and vibrations of the glass with PET-MAD, 6 runs (98 atoms): 1,614 to 2,679 s each on 4 vCPUs (AMD EPYC).", "r²SCAN relaxation of the glass in our DFT code, 6 runs (98 atoms): 198 to 735 s each on 16 vCPUs (AMD EPYC, Intel Xeon).", "levels of the glass in our DFT code, once with HSE06 and twice with dielectric-dependent PBE0, 6 runs (98 atoms): 195 to 745 s each on 16 vCPUs (AMD EPYC, Intel Xeon).", "melt and quench of the film with PET-MAD, 16 runs (123 atoms): 758 to 1,588 s each on 4 vCPUs (AMD EPYC, Intel Xeon).", "relaxation of the sheet on the film with PET-MAD and D3, 16 runs (159 atoms): 394 to 850 s each on 4 vCPUs (AMD EPYC).", "r²SCAN+rVV10 relaxation of the stack in our DFT code, 16 runs (159 atoms): 65 to 142 s each on 16 vCPUs (AMD EPYC, Intel Xeon)."]}